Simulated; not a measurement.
{"formula": "Nb3Mn2Al3", "space_group": "Immm", "property": "electric field gradients and quadrupole couplings", "method": {"name": "r²SCAN", "program": "dft", "known_error": "In our tests on 74 crystals, none a known magnet or with a U, 83 quadrupole couplings lay typically 10% from the measured ones, but small ones can be far off, and in four salts with nearly degenerate d orbitals Fe's Mössbauer splittings were mostly 1.6 to 3 times too large."}, "notes": ["The gradients are for atoms at rest. Vzz is the tensor's principal value of largest size. A coupling is the size of eQVzz/h, for the isotope's tabulated quadrupole moment Q (Stone, IAEA, INDC(NDS)-0833, 2021). A site's number counts its element's sites in the structure's order.", "The gradients are those of the magnetic state, whose order, uneven filling of the orbitals or slight distortion can give a site a gradient or an asymmetry that the structure's symmetry forbids. Where it makes a site's atoms differ, the largest is given. An NQR line leaves out the hyperfine field of that order, which would split it.", "The remaining notes are on the crystal's structure and ground state.", "r²SCAN can give a metal moments that are too large, or that the real one lacks, and can choose the wrong order."], "caution": "Some of these results are doubtful; see the notes after them.", "values": {"sites": {"Nb1": {"Vzz_1e21_V_per_m2": 6.91, "asymmetry": 0.6, "isotope": "93Nb", "quadrupole_coupling_size_MHz": 53.5, "highest_NQR_line_MHz": 8.65}, "Nb2": {"Vzz_1e21_V_per_m2": 3.16, "asymmetry": 0.42, "isotope": "93Nb", "quadrupole_coupling_size_MHz": 24.4, "highest_NQR_line_MHz": 4.01}, "Mn": {"Vzz_1e21_V_per_m2": -0.66, "asymmetry": 0.54, "isotope": "55Mn", "quadrupole_coupling_size_MHz": 5.28, "highest_NQR_line_MHz": 1.51}, "Al1": {"Vzz_1e21_V_per_m2": -3.04, "asymmetry": 0.28, "Vzz_axis": "along a", "isotope": "27Al", "quadrupole_coupling_size_MHz": 10.8, "highest_NQR_line_MHz": 3.19}, "Al2": {"Vzz_1e21_V_per_m2": -1.91, "asymmetry": 0.7, "Vzz_axis": "along a", "isotope": "27Al", "quadrupole_coupling_size_MHz": 6.76, "highest_NQR_line_MHz": 1.88}}}, "structure": {"cell": {"a": 4.107, "b": 4.068, "c": 15.234}, "sites": [["Nb", "2a", 0, 0, 0], ["Nb", "4j", 0.5, 0, 0.3704], ["Mn", "4i", 0, 0, 0.249], ["Al", "2c", 0.5, 0.5, 0], ["Al", "4j", 0.5, 0, 0.1364]], "relaxed_in": "r²SCAN", "starting_structure": "a calculated one from the Alexandria database"}, "ground_state": {"method": "r²SCAN", "program": "dft", "energy_above_hull_meV_per_atom": 66, "magnetic_order": "antiferromagnetic"}, "notes_on_the_results": {"notes": ["By Löwdin's projections, Al1's p orbital along the axis of Vzz holds 0.88 electrons, and the two across it 0.69 each on average; Al2's p orbital along the axis of Vzz holds 0.92 electrons, and the two across it 0.80 each on average. These counts move charge from anions to cations, so they compare only between sites with like neighbours, and to about 0.03 electron. In our tests an imbalance of under 0.2 electron followed the gradient poorly.", "At Nb1, Nb2 and Mn, a coarser mesh of k-points may change the gradient by up to a quarter, or by 0.04 × 10²¹ V/m² where it is small."]}, "run_times": {"this_property": ["r²SCAN single point with electric field gradients, 2 runs (16 atoms, spin-polarised): 16 s (336 k-points) and 52 s (726 k-points) on 16 vCPUs (AMD EPYC).", "r²SCAN single point (16 atoms, 384 k-points, spin-polarised): 41 s on 16 vCPUs (AMD EPYC).", "Together these used 29 vCPU-minutes."]}}